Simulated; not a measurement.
{"formula": "Y2Fe2Ir3B4", "space_group": "Fmmm", "property": "relaxed structure and formation energy", "method": {"name": "r²SCAN", "program": "dft", "known_error": "On magnetic metals in our tests, it missed measured formation enthalpies by 0.08 eV per atom and volumes by 2% on average. Its competing phases and elements may have used any of our builds. Put on one zero, their energies agreed within 0.13 meV per atom in nine of ten, but about one magnetic run in fifty ended in another state."}, "notes": ["A learned potential took the relaxation's first steps, and DFT finished it. No distortion of lower symmetry was looked for, except any that an order of spins or orbitals brings, so the crystal may be unstable against one.", "The values with spin–orbit coupling rest on a further run, with no atom moved and the spins started along c. All the others leave it out.", "The hull is built from a list of measured and predicted phases of these elements, in the same method. Most of those were relaxed by a learned potential and then loosely by DFT, which in a few left the potential's cell as it was.", "In our tests the cohesive energies of 22 transition metals missed by 0.4 eV per atom on average, and a compound carries its elements' errors in proportion.", "The states at the Fermi level are averaged over about 0.1 eV.", "A label such as Ir1 counts that element's sites, in the structure's order.", "Our list of phases has no other structure of this formula, so none was compared.", "r²SCAN puts the magnetic metals Cr, Fe and Co too low in energy beside many of their compounds, so one that has been made can seem unstable, most of all where that element is among its competing phases. In our tests, the formation energies of CoSb, Co₂P, Zr₂Co, HfCo₂, FeGe, FeSi and Cr₃Si lay about 0.1 to 0.2 eV per atom above measured ones, but those of Pt's alloys with Cr or Fe (CrPt₃, FePt, FePt₃ and Fe₃Pt) lay about as far below.", "r²SCAN can give a metal moments that are too large, or that the real one lacks, and can choose the wrong order."], "values": {"formation_energy_eV_per_atom": -0.636, "energy_above_hull_meV_per_atom": 42, "cohesive_energy_eV_per_atom": 6.43, "band_gap_eV": 0.0, "states_at_fermi_level_per_eV_per_atom": 0.35, "unenhanced_sommerfeld_coefficient_mJ_per_K2_per_mol_of_atoms": 0.82, "density_g_per_cm3": 10.21, "volume_Å3_per_atom": 13.45, "magnetic_order": "antiferromagnetic", "kind_of_order_is_decided_in_this_method": true, "net_moment_μB_per_formula_unit": 0.0, "formation_energy_with_spin_orbit_eV_per_atom": -0.632, "band_gap_with_spin_orbit_eV": 0.0, "states_at_fermi_level_with_spin_orbit_per_eV_per_atom": 0.37, "dimensions_of_bonding": 3, "is_polar": false, "nearest_neighbours_Å": {"Ir–B": 2.11, "Fe–B": 2.15, "Y–Ir": 3.04}, "neighbours": {"Y": "6 Ir (4 at 3.04 and 2 at 3.12 Å), 8 B (2 at 3.06, 4 at 3.10 and 2 at 3.29 Å), 4 Fe at 3.21 Å and 3 Y (1 at 3.24 and 2 at 3.63 Å)", "Fe": "4 B at 2.15 Å, 2 Fe at 2.67 Å, 4 Ir (2 at 2.77 and 2 at 2.85 Å) and 4 Y at 3.21 Å", "Ir1": "4 B at 2.15 Å, 4 Fe at 2.77 Å and 4 Y at 3.12 Å", "Ir2": "4 B at 2.11 Å, 2 Ir at 2.67 Å, 2 Fe at 2.85 Å and 4 Y at 3.04 Å", "B": "3 Ir (2 at 2.11 and 1 at 2.15 Å), 2 Fe at 2.15 Å and 4 Y (1 at 3.06, 2 at 3.10 and 1 at 3.29 Å)"}, "lowest_mixture_of_other_formulas": [{"formula": "YIr2B2", "space_group": "Fddd", "share_of_atoms": 0.353, "formation_energy_eV_per_atom": -0.841, "structure_is_from": "the Materials Project"}, {"formula": "YIrB2", "space_group": "Pnma", "share_of_atoms": 0.283, "formation_energy_eV_per_atom": -0.808, "structure_is_from": "our own calculations"}, {"formula": "Fe2B", "space_group": "I4/mcm", "share_of_atoms": 0.242, "formation_energy_eV_per_atom": -0.243, "structure_is_from": "the Materials Project"}, {"formula": "Y2FeIr3", "space_group": "R-3m", "share_of_atoms": 0.121, "formation_energy_eV_per_atom": -0.772, "structure_is_by_analogy": true}], "energy_above_that_mixture_meV_per_atom": 42}, "structure": {"cell": {"a": 5.33, "b": 9.733, "c": 11.403}, "sites": [["Y", "8i", 0, 0, 0.358], ["Fe", "8e", 0.25, 0.25, 0], ["Ir", "4a", 0, 0, 0], ["Ir", "8f", 0.25, 0.25, 0.25], ["B", "16m", 0, 0.162, 0.1275]], "relaxed_in": "r²SCAN", "before_relaxation": {"source": "a calculated one from the Open Quantum Materials Database", "space_group": "Fmmm", "cell": {"a": 5.368, "b": 9.621, "c": 11.338}, "sites": [["Y", "8i", 0, 0, 0.3608], ["Fe", "8e", 0.25, 0.25, 0], ["Ir", "4a", 0, 0, 0], ["Ir", "8f", 0.25, 0.25, 0.25], ["B", "16m", 0, 0.1665, 0.124]]}}, "notes_on_the_results": {"notes": ["The formation energy is relative to hcp Y (ferromagnetic in r²SCAN, unlike the real metal; the moments lower that metal by about 40 meV per Y atom), ferromagnetic bcc Fe, fcc Ir and α-rhombohedral B."]}, "run_times": {"relaxation_and_ground_state": ["The learned potential PET-OMat, first guess at the structure, which DFT may not use (11 atoms): 12 s on 4 vCPUs (Intel Xeon).", "r²SCAN single point, 4 runs (11 atoms): from 11 s (320 k-points, light settings) to 22 s (256 k-points, spin-polarised, light settings) on 4 vCPUs (AMD EPYC), summing to 65 s.", "r²SCAN single point, 16 runs (spin-polarised): from 7 s (11 atoms, 360 k-points, light settings) to 45 s (22 atoms, 128 k-points, light settings) on 16 vCPUs (AMD EPYC), summing to 5.3 min.", "r²SCAN relaxation, 3 runs (spin-polarised): from 22 s (11 atoms, 256 k-points, 7 steps) to 38 s (22 atoms, 144 k-points, 6 steps) on 16 vCPUs (AMD EPYC), summing to 97 s.", "r²SCAN single point with band energies (22 atoms, 384 k-points, bands at 160 k-points, spin-polarised): 82 s on 16 vCPUs (AMD EPYC).", "r²SCAN single point with density of states (22 atoms, 81 k-points, 648-point k-mesh for the density of states, spin-polarised): 31 s on 16 vCPUs (AMD EPYC).", "r²SCAN+SOC single point with density of states (22 atoms, 81 k-points, 648-point k-mesh for the density of states): 2.0 min on 16 vCPUs (AMD EPYC).", "Together these used 3.0 vCPU-hours."]}}